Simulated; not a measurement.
{"formula": "K3NaSn3Se8", "space_group": "P4/nbm", "property": "an insulator's quasiparticle gap, as photoemission measures it", "method": {"name": "G₀W₀, starting from the crystal as relaxed in r²SCAN+rVV10", "program": "dft", "settings": {"start": "PBE"}, "as_run": ["G₀W₀ from PBE, by the DFT code, on the structure that r²SCAN+rVV10 relaxed in the DFT code, with the screening's full dependence on frequency and without spin–orbit coupling or phonons."], "by_quantity": ["band gap, least direct gap: G₀W₀ from PBE"], "in_general": "One step of many-body perturbation theory corrects a starting functional's band edges for screened exchange and correlation. Excitons, phonons and spin–orbit coupling, which usually lower absorption edges, are left out. Started from r²SCAN it averaged 0.1 eV above 24 simple solids' measured gaps, and started from HSE06 0.3, scattering by 0.2. From r²SCAN, shallow filled d levels left gaps too narrow, by 1.4 eV in CuCl and 0.5 in ZnO, probably partly because our basis is incomplete. The DFT code calculates the quasiparticle levels. Our own scripts extrapolate them in plane waves and k-points, interpolate the corrections onto the crystal's denser bands, and for heavy atoms may estimate spin–orbit coupling from its effect in r²SCAN.", "caveats": ["One step of GW depends on its start. From PBE it usually leaves gaps too narrow, most with shallow filled d levels, or where it more than doubles PBE's gap."]}, "notes": ["G₀W₀ from PBE, by the DFT code, on the structure that r²SCAN+rVV10 relaxed in the DFT code, with the screening's full dependence on frequency and without spin–orbit coupling or phonons."], "caution": "Some of these results are doubtful; see the notes after them.", "values": {"band_gap_by_G₀W₀_from_PBE_in_eV": 2.68, "least_direct_gap_by_G₀W₀_from_PBE_in_eV": 2.7, "excess_of_the_least_direct_gap_over_the_band_gap_by_G₀W₀_from_PBE_in_eV": 0.02}, "structure": {"origin_choice": 2, "cell": {"a": 8.1, "c": 13.712}, "sites": [["K", "2a", 0.25, 0.25, 0], ["K", "4g", 0.25, 0.25, 0.2743], ["Na", "2c", 0.75, 0.25, 0], ["Sn", "2d", 0.75, 0.25, 0.5], ["Sn", "4h", 0.75, 0.25, 0.2445], ["Se", "8m", 0.0671, 0.9329, 0.145], ["Se", "8m", 0.0837, 0.9163, 0.6232]], "relaxed_in": "r²SCAN+rVV10", "starting_structure": "a measured one from the Crystallography Open Database"}, "notes_on_the_results": {"notes": ["Band gap by G₀W₀: 2.68 eV, indirect, from a point near k = (0.2, 0.2, 0) to Γ. At their nearest, the two edges' k-points lie 0.22 Å⁻¹ apart. The least direct gap is 2.70 eV, at Γ. Other k-points, in another valley or along a flat band, lie so near an edge in energy that whether the gap is direct is too close to tell. Taken at face value, the valence band is 0.02 eV lower at Z than at a point near k = (0.2, 0.2, 0). Here k is in the reciprocal axes of the conventional cell.", "In PBE, G₀W₀'s two edge states lie 1.52 eV apart. With bare exact exchange in place of PBE's exchange and correlation they would lie 7.9 eV apart, so screening takes back 5.2 eV. The quasiparticles' weights Z are 0.73 at the top and 0.77 at the bottom.", "Convergence: 8 k-points, with the screening and the empty bands cut off at 100 eV, give an unconverged 2.66 eV. Extrapolating the mesh, from 4 and 8 points, changes that by +0.02 eV. Extrapolating the basis, by runs with harder PAW files and cutoffs of up to 260 eV on a coarser mesh, and by a remainder that is fitted to higher cutoffs in small cells, changes it by 0.00 eV. An edge lies between the mesh's points, where the correction is interpolated. The numerical error is about ±0.06 eV, mostly from the basis.", "Spin–orbit coupling narrows r²SCAN's gap by 0.08 eV."], "on_the_method": {"caveats": ["An edge lies between the mesh's points, where the correction is interpolated. The numerical error is about ±0.06 eV, mostly from the basis."], "uncertainty_of_the_calculation": {"band gap": "0.06 eV"}}}, "run_times": {"this_calculation": ["G₀W₀@PBE quasiparticle energies with their ground state, 3 runs (30 atoms): from 1.7 min (1 k-point, 2,249 bands, 100 eV screening cutoff) to 12 min (4 k-points, 2,249 bands, 100 eV screening cutoff) on 16 vCPUs, summing to 20 min.", "G₀W₀@PBE quasiparticle energies with their ground state, 3 runs (30 atoms): from 6.3 min (1 k-point, 4,559 bands, 165 eV screening cutoff) to 25 min (1 k-point, 8,794 bands, 260 eV screening cutoff) on 60 vCPUs, summing to 51 min.", "r²SCAN+rVV10 single point with band energies (30 atoms, 18 k-points, bands at 1 k-point): 26 s on 4 vCPUs (Intel Xeon).", "r²SCAN single point (30 atoms, 18 k-points): 52 s on 4 vCPUs (Intel Xeon).", "r²SCAN single point (30 atoms, 75 k-points): 21 s on 16 vCPUs (Intel Xeon).", "r²SCAN single point with band energies, 2 runs (30 atoms, 18 k-points): 60 s (bands at 28 k-points) and 67 s (bands at 46 k-points) on 16 vCPUs (Intel Xeon).", "r²SCAN+SOC single point with band energies (30 atoms, 18 k-points, with a search for the band edges over many further k-points): 67 s on 16 vCPUs (Intel Xeon).", "Together these used 58 vCPU-hours."]}}